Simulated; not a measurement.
{"material": "amorphous Hf₅₁Ti₄₉ oxide", "nominal_atomic_percent": {"Hf": 17.0, "O": 66.67, "Ti": 16.33}, "how_its_cells_were_made": "The learned potential PET-MAD-S 1.6 cooled 6 melts of about 100 atoms (starting temperature 3700 to 4200 K) at 81 to 280 K/ps, with its pressure corrected to DFT's, to 45% of their starting temperature, and then to 300 K in a few ps. VASP, in r²SCAN+rVV10 without spin, then relaxed each glass's atoms and volume at 0 K. Springs kept the hot anions from pairing. So fast a quench leaves more disorder than a real glass has, and the composition may really crystallise or unmix.", "cell": "Number 3 of 6. One cell's values scatter about the glass's.", "atoms_in_the_cell": {"Hf": 17, "O": 68, "Ti": 17}, "structure": {"method": "A learned potential's quench, last relaxed in r²SCAN+rVV10 by our DFT code.", "cubic_cell_side_angstrom": 10.577, "positions_angstrom": {"Hf": [[8.65, 4.6, 4.46], [1.65, 1.9, 4.68], [3.72, 7.36, 6.62], [3.24, 5.27, 9.46], [7.51, 9.28, 0.51], [6.75, 1.25, 8.13], [1.7, 0.17, 7.46], [4.13, 1.02, 10.5], [7.81, 8.0, 3.68], [5.48, 3.09, 3.97], [5.74, 4.79, 6.86], [5.11, 10.31, 5.78], [6.52, 7.76, 8.38], [0.33, 4.6, 2.17], [0.91, 10.22, 0.23], [10.35, 9.83, 3.19], [7.6, 6.11, 1.03]], "O": [[1.37, 5.7, 0.13], [1.4, 9.05, 1.84], [1.79, 0.17, 3.65], [4.99, 0.74, 7.55], [9.29, 4.79, 6.53], [9.06, 8.53, 2.21], [9.42, 5.34, 0.69], [5.32, 0.98, 4.12], [4.97, 2.99, 5.96], [4.7, 2.13, 1.61], [8.95, 9.49, 4.72], [1.56, 4.13, 8.83], [3.21, 9.75, 10.41], [1.19, 2.74, 2.87], [7.63, 0.1, 2.19], [9.43, 9.72, 10.23], [9.68, 3.49, 8.91], [5.42, 8.61, 6.91], [4.96, 4.81, 3.02], [8.12, 2.19, 0.45], [4.11, 9.71, 2.42], [7.2, 10.04, 9.06], [0.95, 8.5, 4.26], [2.5, 8.9, 7.51], [0.73, 0.93, 9.21], [0.3, 7.17, 6.48], [7.83, 7.44, 10.11], [5.56, 8.33, 10.03], [6.22, 9.21, 4.15], [0.12, 4.96, 4.24], [6.78, 4.33, 5.06], [3.27, 7.38, 2.62], [3.52, 6.95, 0.2], [0.39, 0.8, 6.04], [9.65, 1.09, 3.83], [6.97, 2.6, 2.66], [3.42, 2.7, 3.81], [8.39, 8.37, 7.53], [4.71, 5.95, 5.5], [3.19, 3.56, 0.1], [3.09, 0.79, 5.99], [5.66, 10.35, 0.76], [2.46, 4.81, 2.45], [5.77, 2.01, 9.79], [7.89, 5.96, 3.0], [7.14, 3.25, 7.69], [7.28, 6.08, 7.44], [8.83, 6.78, 5.06], [7.11, 0.47, 6.11], [8.89, 1.07, 7.7], [3.67, 8.88, 5.06], [2.39, 6.37, 5.05], [6.44, 4.63, 0.43], [2.09, 3.07, 6.31], [6.58, 7.93, 1.83], [2.99, 1.56, 8.71], [0.62, 6.63, 2.49], [10.26, 0.57, 1.54], [2.25, 1.37, 0.78], [8.86, 2.6, 5.49], [9.24, 3.52, 2.76], [2.38, 6.46, 7.99], [1.08, 8.21, 10.08], [10.13, 6.41, 8.65], [4.89, 6.4, 8.17], [0.16, 9.39, 7.85], [4.24, 4.01, 8.13], [0.44, 3.34, 0.5]], "Ti": [[2.87, 2.95, 2.02], [9.09, 9.91, 8.47], [10.45, 4.92, 9.72], [8.95, 0.69, 5.54], [3.59, 2.52, 7.1], [0.64, 6.72, 4.71], [8.92, 3.19, 7.31], [8.81, 1.79, 2.12], [1.74, 7.22, 1.15], [5.83, 10.46, 2.79], [1.55, 2.61, 9.86], [4.37, 8.58, 0.72], [9.07, 6.66, 6.96], [6.45, 2.86, 0.79], [1.05, 7.71, 8.26], [2.69, 9.14, 3.55], [3.61, 5.82, 3.58]]}}, "density": {"method": "The volume that VASP's r²SCAN+rVV10 gave after the learned potential's quench.", "known_error": "It was 4% from the measured density (root mean square) in 45 oxide glasses and dense films.", "g_per_cm3": 6.93}, "thermal_conductivity": {"method": "Calculated by the harmonic theory of Allen and Feldman, in r²SCAN+rVV10 without spin, by our plane-wave PAW DFT code. That relaxed the cell's atoms again at its volume, to 0.003 eV/Å, and found its force constants by perturbation theory, at 500 eV and Γ. They were interpolated to 4×4×4 wavevectors, with the long-ranged forces of the Born charges. A mode's diffusivity sums its couplings to the others by the heat flux, and we gave that sum's delta function a Gaussian's standard deviation of 1.2 meV, which is four spacings of the lower half of the modes. The modes have Bose–Einstein statistics, and the structure is frozen at every temperature. Anharmonicity, the long free paths of sound waves, any electrons' heat and a film's interfaces are left out.", "known_error": "It usually reads low, and it failed its check on films. For about 55 bulk oxide glasses at room temperature, it gave a median 0.8 of the measured value, and 0.65 to 1.1 for eight in ten. About a quarter of those were measured as diffusivities, which we multiplied by our own heat capacities. For 19 oxide and nitride films the median was 0.8 too, but that range was 0.5 to 1.6, and it predicted the changes between one laboratory's films no better than assuming none. In–Zn and In–Ga–Zn oxides read 0.45 to 0.75, and no oxide of Hf or Zr could be checked. Other temperatures are nearly unchecked, and the cold values can be much lower still, as Si₃N₄'s was at 100 K.", "at_300_k_w_per_m_k": 0.925, "along_x_y_and_z_at_300_k_w_per_m_k": [0.934, 0.912, 0.929], "by_temperature_w_per_m_k": {"100 K": 0.41, "150 K": 0.594, "200 K": 0.739, "250 K": 0.846, "300 K": 0.925, "400 K": 1.02, "500 K": 1.08, "600 K": 1.11}}, "dielectric_response": {"method": "Perturbation theory in r²SCAN+rVV10 by our DFT code, on a shifted 2×2×2 mesh, with the ions' part from the harmonic modes at Γ. One soft mode can dominate that part in a cell.", "known_error": "These weren't themselves checked against measurements. In 356 oxide cells both constants were a median 2% above those of a method in VASP, whose static constant erred by about 25% against measured oxides. That one was 1.6 to 1.8 times too high for five of nine films with much La or Zr, and only 0.4 to 0.6 of the four highest measured constants, those of Nb₂O₅, SrTa₂O₆, LaLuO₃ and a bismuth borate.", "electronic_dielectric_constant": 5.05, "static_dielectric_constant": 24.2, "mean_born_charges_e": {"Hf": 5.22, "O": -2.58, "Ti": 5.09}}, "notes_on_the_results": {"remarks": ["1 of the 6 melts showed Bragg peaks at first, and ended amorphous only when cooled again, faster."]}, "run_times": ["r²SCAN+rVV10 relaxation, perturbation theory with a field and Allen–Feldman sums in our DFT code (102 atoms): 677 s on 16 vCPUs (AMD EPYC)."]}